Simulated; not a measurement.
{"formula": "Hf3GeO8", "space_group": "I-42m", "property": "Seebeck coefficient against doping and temperature", "of": {"carriers": "holes"}, "method": {"name": "Boltzmann equation at a constant relaxation time, on HSE06's bands with spin–orbit coupling, as our own script fitted them to its levels and r²SCAN's", "program": "The DFT code and BoltzTraP2 26.3.1"}, "notes": ["BoltzTraP2 interpolated the bands from 209 k-points that symmetry leaves distinct, and misses further points near the edges by about 1 meV.", "Each mass is that of one parabolic band with as many holes and the same conductivity or Seebeck coefficient.", "The values without an axis are for grains of all orientations side by side.", "While one sign of carrier conducts, the coefficient depends on how the relaxation time changes with energy, and not on its length. The second set of values has scattering in proportion to the density of states, which in doped crystals missed measurements by more, nearly always falling short, and sometimes had the wrong sign.", "Doping only moves the Fermi level in the static crystal's bands, which is crude at 10²¹ per cm³. Phonon drag and polarons are left out, and whether the crystal can be so doped or so heated isn't calculated.", "The remaining notes are on the crystal's structure and ground state.", "The gap in r²SCAN is typically 20 to 30% too narrow, by our tests."], "caution": "Some of these results are doubtful; see the notes after them.", "structure": {"cell": {"a": 4.984, "c": 10.442}, "sites": [["Hf", "2a", 0, 0, 0], ["Hf", "4d", 0, 0.5, 0.25], ["Ge", "2b", 0, 0, 0.5], ["O", "8i", 0.1966, 0.1966, 0.1599], ["O", "8i", 0.2148, 0.2148, 0.4113]], "relaxed_in": "r²SCAN", "starting_structure": "a calculated one from the Materials Project"}, "values": {"net_doping_per_cm3": [1e+18, 1e+19, 1e+20, 1e+21], "seebeck_coefficient_microvolt_per_K": {"300 K": [677, 480, 288, 141], "600 K": [802, 604, 407, 222], "900 K": [850, 652, 454, 259]}, "seebeck_coefficient_with_scattering_by_density_of_states_microvolt_per_K": {"300 K": [586, 389, 200, 50], "600 K": [706, 508, 312, 138], "900 K": [780, 582, 385, 199]}, "seebeck_coefficient_by_axis_microvolt_per_K": {"a": {"300 K": [673, 476, 284, 135], "600 K": [793, 595, 398, 213], "900 K": [843, 645, 447, 253]}, "c": {"300 K": [686, 488, 298, 156], "600 K": [819, 621, 424, 238], "900 K": [863, 664, 466, 270]}}, "conductivity_over_relaxation_time_1e18_per_ohm_m_s": {"300 K": [0.011, 0.11, 1.1, 9.6], "600 K": [0.0087, 0.087, 0.87, 8.1], "900 K": [0.0072, 0.072, 0.72, 6.9]}, "conductivity_over_relaxation_time_by_axis_1e18_per_ohm_m_s": {"a": {"300 K": [0.012, 0.12, 1.1, 9.8], "600 K": [0.0087, 0.086, 0.86, 7.9], "900 K": [0.0069, 0.069, 0.68, 6.5]}, "c": {"300 K": [0.01, 0.1, 1.0, 9.3], "600 K": [0.0089, 0.089, 0.89, 8.6], "900 K": [0.0079, 0.079, 0.79, 7.7]}}, "fermi_level_below_the_valence_band_top_eV": {"300 K": [-0.13, -0.07, -0.01, 0.08], "600 K": [-0.34, -0.22, -0.1, 0.03], "900 K": [-0.58, -0.4, -0.22, -0.03]}, "conductivity_mass_in_electron_masses": {"300 K": [2.5, 2.5, 2.6, 2.9], "600 K": [3.2, 3.2, 3.2, 3.5], "900 K": [3.9, 3.9, 3.9, 4.1]}, "seebeck_mass_in_electron_masses": {"300 K": [4.2, 4.2, 4.3, 5.6], "600 K": [5.5, 5.5, 5.5, 5.8], "900 K": [5.3, 5.3, 5.3, 5.3]}, "highest_power_factor_over_relaxation_time_1e10_W_per_m_K2_s": {"300 K": 19, "600 K": 40, "900 K": 46}, "doping_at_that_power_factor_per_cm3": {"300 K": 1e+21, "600 K": 1e+21, "900 K": 1e+21}, "seebeck_coefficient_at_that_power_factor_microvolt_per_K": {"300 K": 141, "600 K": 222, "900 K": 259}, "gap_of_these_bands_eV": 6.36}, "ground_state": {"method": "r²SCAN", "program": "dft", "energy_above_hull_meV_per_atom": 12, "magnetic_order": "none"}, "notes_on_the_results": {"notes": ["The bands are r²SCAN's, corrected by a fit to HSE06's own levels at 50 k-points. Near the edges the fit misses a point that is left out of it by about 12 meV, on average.", "The bands have a gap of 6.36 eV, against a gap of 5.19 eV in r²SCAN with spin–orbit coupling.", "Within 0.3 eV of their top, the valence bands have maxima at the zone-boundary point k = (0, 0, 1) (one valley, shared by 2 bands), at a point near k = (0.29, 0, 0) (4 valleys, with one spin, 0.10 eV lower), at a point near k = (0.25, 0, 0.01) (4 valleys, with one spin, 0.14 eV lower) and at Γ (one valley, 0.27 eV lower). Here k is in the reciprocal axes of the conventional cell. Valleys with a barrier of under 15 meV between them count as one. Where the coupling parts the spins, a valley that is named for a point may lie beside it.", "The highest power factor is sought among the dopings of 10¹⁷ to 10²¹ per cm³ that give the coefficient the carriers' own sign, and leave the Fermi level within 0.5 eV of the gap. At 300, 600 and 900 K it is still rising at one of those limits."], "on_the_method": {"known_error": "In our only tests with gaps over 1 eV in r²SCAN, on three oxides and TiCoSb, whose gaps reach 2.2 eV, it fell short of all 14 measured coefficients, typically by a third."}}, "run_times": {"this_property": ["r²SCAN+SOC single point with band energies, 5 runs (12 atoms, 75 k-points): from 11 s (bands at 15 k-points) to 31 s (bands at 76 k-points) on 16 vCPUs, summing to 1.8 min.", "r²SCAN+SOC single point with band energies (12 atoms, 75 k-points, bands at 8 k-points): 31 s on 4 vCPUs (AMD EPYC).", "Gaussian-process model of a hybrid's correction to the bands, 4 runs: 2 to 4 s each on 4 vCPUs (AMD EPYC), summing to 11 s.", "HSE06+SOC single point with band energies, 3 runs (12 atoms, 32 k-points, light settings): from 2.0 min (bands at 12 k-points) to 2.9 min (bands at 18 k-points) on 16 vCPUs (AMD EPYC), summing to 6.9 min.", "BoltzTraP2, band interpolation and Boltzmann transport (12 atoms, 22 bands, 209 irreducible k-points): 18 s on 4 vCPUs (AMD EPYC).", "BoltzTraP2, band interpolation and search for valleys (12 atoms, 22 bands, 209 irreducible k-points): 5 s on 4 vCPUs (AMD EPYC).", "Together these used 2.4 vCPU-hours."]}}